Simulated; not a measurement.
{"formula": "PbCrPuO6", "space_group": "P-31c", "property": "relaxed structure and formation energy", "method": {"name": "r²SCAN+U (U = 1 eV on Cr and 1 eV on Pu)", "program": "dft", "known_error": "On 18 oxides and halides of Np and Pu in our tests, each left out of the fit of its elements' energies, it missed measured formation enthalpies by 0.04 eV per atom on average, but, partly against estimated enthalpies, it put some halides 0.05 to 0.27 too low."}, "notes": ["A learned potential took the relaxation's first steps, and DFT finished it. No distortion of lower symmetry was looked for, except any that an order of spins or orbitals brings, so the crystal may be unstable against one.", "The values with spin–orbit coupling rest on a further run, with no atom moved and the spins started along c. All the others leave it out. Without spin–orbit coupling, the formation energy of a compound of Pb or Bi is probably too low.", "The hull is built from a list of measured and predicted phases of these elements, in the same method. Most of those were relaxed by a learned potential and then loosely by DFT, which in a few left the potential's cell as it was.", "The energies of the metals with a U, and of O₂, F₂ and Cl₂, each have a shift that is fitted to measured formation enthalpies.", "The density takes Pu's mass number as 244.", "The formation energy is relative to fcc Pb, Cr's fitted energy, Pu's fitted energy and O₂'s fitted energy.", "Our list of phases has no other structure of this formula, so none was compared.", "The moments on plutonium are the spins alone, without the orbital moment, which opposes the spin and is usually as large or larger. The real moments on plutonium, and their order, may be quite different, or they may vanish.", "Plutonium has no stable isotope, so this crystal is radioactive.", "The formation energy isn't corrected for spin–orbit coupling.", "In our tests on oxides, the gap in r²SCAN with a U missed measured ones by 0.5 eV on average, and was about as often too wide as too narrow.", "With spin–orbit coupling a gap in r²SCAN+U is usually too narrow, so it needn't be nearer the real one than the gap without.", "r²SCAN+U can choose the wrong magnetic order, or give one to a crystal that really has none."], "caution": "Some of these results are doubtful; see the notes after them.", "values": {"formation_energy_eV_per_atom": -2.085, "energy_above_hull_meV_per_atom": 248, "band_gap_eV": 0.89, "gap_is_direct": true, "least_direct_gap_eV": 0.89, "density_g_per_cm3": 7.66, "volume_Å3_per_atom": 14.44, "magnetic_order": "ferromagnetic", "kind_of_order_is_decided_in_this_method": false, "net_moment_μB_per_formula_unit": 4.0, "band_gap_with_spin_orbit_eV": 0.75, "dimensions_of_bonding": 3, "is_polar": false, "nearest_neighbours_Å": {"Cr–O": 1.98, "Pu–O": 2.02, "Pb–O": 2.52}, "neighbours": {"Pb": "6 O at 2.52 Å [PbO₆ octahedron, angles 84 to 96°]", "Cr": "6 O at 1.98 Å [CrO₆ octahedron, angles 81 to 94°]", "Pu": "6 O at 2.02 Å [PuO₆ octahedron, angles 79 to 94°]", "O": "1 Cr at 1.98 Å, 1 Pu at 2.02 Å and 1 Pb at 2.52 Å"}, "shortest_distances_of_other_pairs_Å": {"Cr–Pu": 3.05}, "lowest_mixture_of_other_formulas": [{"formula": "PbCrO4", "space_group": "P2_1/c", "share_of_atoms": 0.667, "formation_energy_eV_per_atom": -1.692, "structure_is_from": "the Materials Project"}, {"formula": "PuO2", "space_group": "Fm-3m", "share_of_atoms": 0.333, "formation_energy_eV_per_atom": -3.613, "structure_is_from": "the Materials Project"}], "energy_above_that_mixture_meV_per_atom": 248}, "structure": {"cell": {"a": 5.284, "c": 10.749}, "sites": [["Pb", "2b", 0, 0, 0], ["Cr", "2c", "1/3", "2/3", 0.25], ["Pu", "2d", "2/3", "1/3", 0.25], ["O", "12i", 0.0062, 0.3712, 0.1492]], "relaxed_in": "r²SCAN+U (U = 1 eV on Cr and 1 eV on Pu)", "before_relaxation": {"source": "a calculated one from the Alexandria database", "space_group": "P-31c", "cell": {"a": 5.365, "c": 10.826}, "sites": [["Pb", "2b", 0, 0, 0], ["Cr", "2c", "1/3", "2/3", 0.25], ["Pu", "2d", "2/3", "1/3", 0.25], ["O", "12i", 0.0004, 0.3685, 0.1488]]}}, "notes_on_the_results": {"notes": ["Through its 6 O, Pb shares corners with 6 Cr and 6 Pu. Through its 6 O, Cr shares edges with 3 Pu, and corners with 6 Pb. Through its 6 O, Pu shares edges with 3 Cr, and corners with 6 Pb.", "The magnetic order is undecided, since the lowest states are too close to rank with confidence.", "The gap depends on the order: in r²SCAN+U and on the same k-points, another state, with opposed spins and no net moment, has a gap that is 0.09 eV wider.", "Occupations of the d and f shells' natural orbitals, out of 1 for each spin, with U = 1 eV on Cr and 1 eV on Pu: Cr, majority 0.95 × 2, 0.92, 0.33 × 2 and minority 0.25 × 2, 0.11 × 2, 0.09; Pu, majority 0.99, 0.57 × 2, 0.53, 0.26, 0.24 × 2 and minority 0.34, 0.30 × 2, 0.16 × 3, 0.02. These 5f orbitals are found without spin–orbit coupling, which would mix them, so the real states are combinations of them.", "The electrons with a U may settle in several states, and this is the lowest that a search found in this cell.", "The band gap is direct, at Γ. Both edges of the gap belong to the majority spin.", "Spin–orbit coupling changes the gap by at most a third, and on average narrows the direct gaps by under a third of the least one, so the bands are taken not to be inverted by it."]}, "run_times": {"relaxation_and_ground_state": ["The learned potential PET-OMat, first guess at the structure, which DFT may not use (18 atoms): 8 s on 4 vCPUs (AMD EPYC).", "r²SCAN+U single point, 13 runs (18 atoms): from 28 s (75 k-points, light settings) to 2.2 min (75 k-points, spin-polarised, light settings) on 4 vCPUs (Intel Xeon), summing to 15 min.", "r²SCAN+U single point, 15 runs (spin-polarised): from 26 s (36 atoms, 48 k-points, light settings) to 7.7 min (72 atoms, 48 k-points) on 16 vCPUs, summing to 23 min.", "r²SCAN+U search for the lowest filling of the orbitals, 2 runs (18 atoms, 12 k-points, spin-polarised, light settings): 23 s to 3.5 min each on 4 vCPUs (Intel Xeon).", "r²SCAN+U relaxation, 4 runs (spin-polarised): from 27 s (18 atoms, 75 k-points, 2 steps) to 7.9 min (72 atoms, 12 k-points, 7 steps) on 16 vCPUs (Intel Xeon), summing to 14 min.", "r²SCAN+U single point with band energies, 3 runs (18 atoms, spin-polarised): from 19 s (75 k-points, bands at 12 k-points) to 51 s (192 k-points, bands at 69 k-points) on 16 vCPUs (Intel Xeon), summing to 1.8 min.", "r²SCAN+U+SOC single point with band energies, 2 runs (18 atoms, 75 k-points): 2.0 min (bands at 12 k-points) and 4.6 min (with a search for the band edges over many further k-points) on 16 vCPUs (Intel Xeon).", "Together these used 14 vCPU-hours."]}}